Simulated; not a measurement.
{"series": "Exchange of hydroxide, oxide or water for C₂H₄O₂, to give M(IV) with 2 × acetate, at a net charge of −2", "what_changes": "the element M", "about": "These values are gathered from the members' own records, and the series may have further members that aren't given here. A pair of members is compared in the methods that have both. The methods disagree on it if two put it in opposite orders, each by more than any stated margin, and it's otherwise too close to tell if one is within that margin. Signs are counted likewise. A percentage is null where the mean size is within the margin. Agreement between methods doesn't show that they're right.", "quantities": [{"quantity": "log₁₀ K of exchange, with 12 outer waters", "methods_and_checks": ["Single points in def2-TZVPD and SMD water, with any CCSD(T) in a local approximation (DLPNO) and near its basis limit, on B3LYP-D4's structures and vibrations of the lowest forms that a learned potential proposed, at 25 °C. Any CCSD(T) has ωB97M-V's outer waters. All methods share their arrangements, which scatter by about 6 kJ/mol a solute, so small differences between members may be chance. We found too few measured constants of this sort to check it. As a rough guide, this is the check of our binding constants. Against 553 binding constants that were measured, or follow from measured constants, ωB97M-V's values with 12 outer waters were 2.5 powers of ten off on average (50% of their mean size), with a mean error of +1.8.", {"for": ["Ti"], "about": "The local approximation can err more for a metal's oxo ions than for other species. On seven such reactions it was within 0.04 eV of canonical CCSD(T) for four, and off by 1.0, 2.2 and 2.3 powers of ten for the rest, the last being for HMnO₄'s pKa with no outer waters, which it puts at −2.0 against the canonical −4.3 (about 50% off)."}], "members": [{"member": "Si", "note": "[SiO₂(C₂H₃O₂)(OH)]²⁻ + C₂H₄O₂ + H₂O ⇌ [Si(C₂H₃O₂)₂(OH)₄]²⁻.", "ωB97M-V": -1.8, "PBE0-D3(BJ)": -5.8, "r²SCAN-D4": -4.3, "CCSD(T)": -2.7}, {"member": "Ti", "note": "[TiO(C₂H₃O₂)(OH)₃(H₂O)]²⁻ + C₂H₄O₂ ⇌ [TiO(C₂H₃O₂)₂(OH)₂]²⁻ + 2 H₂O.", "ωB97M-V": 4.5, "PBE0-D3(BJ)": 3.7, "r²SCAN-D4": 2.7, "CCSD(T)": 5.5}, {"member": "Ge", "note": "[Ge(C₂H₃O₂)(OH)₅]²⁻ + C₂H₄O₂ ⇌ [Ge(C₂H₃O₂)₂(OH)₄]²⁻ + H₂O.", "ωB97M-V": 2.0, "PBE0-D3(BJ)": 1.5, "r²SCAN-D4": 1.3, "CCSD(T)": 2.2}, {"member": "Hf", "note": "[Hf(C₂H₃O₂)(OH)₅]²⁻ + C₂H₄O₂ ⇌ [Hf(C₂H₃O₂)₂(OH)₄]²⁻ + H₂O.", "ωB97M-V": 4.8, "PBE0-D3(BJ)": 4.1, "r²SCAN-D4": 3.8, "CCSD(T)": 4.7}], "agreement": {"margin": 0.5, "all methods": {"on_each_member's_sign": {"agree": 4, "disagree": 0}, "on_each_pair's_order": {"agree": 5, "disagree": 1}}, "PBE0-D3(BJ) against ωB97M-V": {"on_each_member's_sign": {"agree": 4, "disagree": 0}, "on_each_pair's_order": {"agree": 5, "disagree": 0, "too_close_to_tell": 1}, "mean_difference": -1.5, "mean_absolute_difference_as_percent_of_the_mean_size": 45.8, "mean_absolute_difference_in_changes_between_members_as_percent_of_their_mean_size": 47.5}, "r²SCAN-D4 against ωB97M-V": {"on_each_member's_sign": {"agree": 4, "disagree": 0}, "on_each_pair's_order": {"agree": 5, "disagree": 0, "too_close_to_tell": 1}, "mean_difference": -1.5, "mean_absolute_difference_as_percent_of_the_mean_size": 45.8, "mean_absolute_difference_in_changes_between_members_as_percent_of_their_mean_size": 27.8}, "CCSD(T) against ωB97M-V": {"on_each_member's_sign": {"agree": 4, "disagree": 0}, "on_each_pair's_order": {"agree": 5, "disagree": 0, "too_close_to_tell": 1}, "mean_difference": 0.05, "mean_absolute_difference_as_percent_of_the_mean_size": 16.8, "mean_absolute_difference_in_changes_between_members_as_percent_of_their_mean_size": 26.9}}}, {"quantity": "log₁₀ K of exchange, with no outer waters", "methods_and_checks": ["Single points in def2-TZVPD and SMD water, with any CCSD(T) in a local approximation (DLPNO) and near its basis limit, on B3LYP-D4's structures and vibrations of the lowest forms that a learned potential proposed, at 25 °C. Each species' form was chosen by ωB97M-V, allowing for outer waters, and so needn't be its lowest without them, or in another method. We found too few measured constants of this sort to check it. As a rough guide, this is the check of our binding constants. Against 553 binding constants that were measured, or follow from measured constants, ωB97M-V's values with no outer waters were 9.3 powers of ten off on average (185% of their mean size), with a mean error of +9.3.", {"for": ["Ti"], "about": "The local approximation can err more for a metal's oxo ions than for other species. On seven such reactions it was within 0.04 eV of canonical CCSD(T) for four, and off by 1.0, 2.2 and 2.3 powers of ten for the rest, the last being for HMnO₄'s pKa with no outer waters, which it puts at −2.0 against the canonical −4.3 (about 50% off)."}], "members": [{"member": "Si", "note": "[SiO₂(C₂H₃O₂)(OH)]²⁻ + C₂H₄O₂ + H₂O ⇌ [Si(C₂H₃O₂)₂(OH)₄]²⁻.", "ωB97M-V": 4.3, "PBE0-D3(BJ)": 3.3, "r²SCAN-D4": 5.2, "LC-ωPBE-D3(BJ)": 3.3, "CCSD(T)": 3.3}, {"member": "Ti", "note": "[TiO(C₂H₃O₂)(OH)₃(H₂O)]²⁻ + C₂H₄O₂ ⇌ [TiO(C₂H₃O₂)₂(OH)₂]²⁻ + 2 H₂O.", "ωB97M-V": 8.2, "PBE0-D3(BJ)": 8.0, "r²SCAN-D4": 7.8, "LC-ωPBE-D3(BJ)": 8.7, "CCSD(T)": 9.2}, {"member": "Ge", "note": "[Ge(C₂H₃O₂)(OH)₅]²⁻ + C₂H₄O₂ ⇌ [Ge(C₂H₃O₂)₂(OH)₄]²⁻ + H₂O.", "ωB97M-V": 3.8, "PBE0-D3(BJ)": 4.1, "r²SCAN-D4": 4.1, "LC-ωPBE-D3(BJ)": 3.9, "CCSD(T)": 4.0}, {"member": "Hf", "note": "[Hf(C₂H₃O₂)(OH)₅]²⁻ + C₂H₄O₂ ⇌ [Hf(C₂H₃O₂)₂(OH)₄]²⁻ + H₂O.", "ωB97M-V": 5.3, "PBE0-D3(BJ)": 5.5, "r²SCAN-D4": 5.2, "LC-ωPBE-D3(BJ)": 5.6, "CCSD(T)": 5.1}], "agreement": {"margin": 0.5, "all methods": {"on_each_member's_sign": {"agree": 4, "disagree": 0}, "on_each_pair's_order": {"agree": 4, "disagree": 1, "too_close_to_tell": 1}}, "PBE0-D3(BJ) against ωB97M-V": {"on_each_member's_sign": {"agree": 4, "disagree": 0}, "on_each_pair's_order": {"agree": 5, "disagree": 0, "too_close_to_tell": 1}, "mean_difference": -0.175, "mean_absolute_difference_as_percent_of_the_mean_size": 7.9, "mean_absolute_difference_in_changes_between_members_as_percent_of_their_mean_size": 30.3}, "r²SCAN-D4 against ωB97M-V": {"on_each_member's_sign": {"agree": 4, "disagree": 0}, "on_each_pair's_order": {"agree": 4, "disagree": 0, "too_close_to_tell": 2}, "mean_difference": 0.175, "mean_absolute_difference_as_percent_of_the_mean_size": 7.9, "mean_absolute_difference_in_changes_between_members_as_percent_of_their_mean_size": 30.3}, "LC-ωPBE-D3(BJ) against ωB97M-V": {"on_each_member's_sign": {"agree": 4, "disagree": 0}, "on_each_pair's_order": {"agree": 5, "disagree": 0, "too_close_to_tell": 1}, "mean_difference": -0.025, "mean_absolute_difference_as_percent_of_the_mean_size": 8.8, "mean_absolute_difference_in_changes_between_members_as_percent_of_their_mean_size": 33.1}, "CCSD(T) against ωB97M-V": {"on_each_member's_sign": {"agree": 4, "disagree": 0}, "on_each_pair's_order": {"agree": 5, "disagree": 0, "too_close_to_tell": 1}, "mean_difference": 0.0, "mean_absolute_difference_as_percent_of_the_mean_size": 11.1, "mean_absolute_difference_in_changes_between_members_as_percent_of_their_mean_size": 45.1}}}, {"quantity": "the product's shortest bond from the centre to that ligand, in Å", "methods_and_checks": ["B3LYP-D4 in C-PCM water, with no outer waters. Each species' form was chosen by ωB97M-V, allowing for outer waters, and so needn't be its lowest without them, or in another method."], "members": [{"member": "Si", "note": "In [Si(C₂H₃O₂)₂(OH)₄]²⁻.", "B3LYP-D4": 1.996}, {"member": "Ti", "note": "In [TiO(C₂H₃O₂)₂(OH)₂]²⁻.", "B3LYP-D4": 2.21}, {"member": "Ge", "note": "In [Ge(C₂H₃O₂)₂(OH)₄]²⁻.", "B3LYP-D4": 2.095}, {"member": "Hf", "note": "In [Hf(C₂H₃O₂)₂(OH)₄]²⁻.", "B3LYP-D4": 2.226}]}]}